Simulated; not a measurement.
{"formula": "LaZrAl4", "space_group": "F-43m", "property": "Bader charges", "method": {"name": "r²SCAN, with Bader's analysis of the density", "program": "our DFT code", "known_error": "In our tests on over 100 crystals, our DFT code's and VASP's mean charges of an element differed by 0.01 e in the median, and by about 0.3 e at most, in perchlorates, where our DFT code's match a calculation with all the electrons."}, "notes": ["A Bader charge is not an oxidation state: in a salt it's usually smaller, and in an alloy it also counts how the atoms share the space.", "Our own script averages the atoms' charges, and gives any maximum of the density on a bond between two like atoms of a non-metal or metalloid to those atoms.", "Electrons between the atoms, as in an electride, count as an atom's unless the density has a maximum there."], "structure": {"cell": {"a": 7.842}, "sites": [["La", "4a", 0, 0, 0], ["Zr", "4c", 0.25, 0.25, 0.25], ["Al", "16e", 0.6247, 0.6247, 0.6247]], "relaxed_in": "r²SCAN", "starting_structure": "a calculated one from the Alexandria database"}, "values": {"mean_charges_e": {"La": 1.02, "Zr": 1.05, "Al": -0.52}, "mean_basin_volumes_Å3": {"La": 22.2, "Zr": 18.8, "Al": 19.9}}, "ground_state": {"method": "r²SCAN", "program": "our DFT code", "energy_above_hull_meV_per_atom": 119, "magnetic_order": "none"}, "run_times": {"this_property": ["Our DFT code, r²SCAN single point with Bader charges (6 atoms, 9×9×9 k-mesh): 7 s on 4 vCPUs (AMD EPYC)."]}}